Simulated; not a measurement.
{"formula": "TiCu2Zn3", "space_group": "P4/mmm", "property": "optical response and colour of a metal", "method": {"name": "r²SCAN", "program": "dft", "known_error": "In our tests on 21 metals, its reflectance near 633 nm missed the measured one by 4 percentage points in the median, but by 19 to 28 in copper, TiN and AuAl₂, and in an earlier test by 38 in VN."}, "notes": ["The spectrum is that of independent particles, without local fields or spin–orbit coupling. The free electrons' damping isn't calculated, but taken as 0.1 eV. The transitions between bands are smeared by 0.1 eV, and their lifetimes, which would smooth peaks and dips, are left out.", "A reflectance is a flat surface's at normal incidence, and the colour is that of its mirror reflection in daylight. They and ε are means over polarisations. The film is free-standing and has that mean ε, and the sunlight is AM1.5G. The sphere is far smaller than the wavelength, and a value for a range is a mean over photon energy. The dip is the lowest clear local minimum from 390 to 750 nm, and its place is only rough.", "r²SCAN puts the filled d bands of Cu too high, so any transitions from them begin too low, in a true metal by some tenths of an eV. These are the figures of the magnetic order that is given, and can change much with that order. The plasma energy and colour can be far off if the moments are false.", "The lowest plasmon is taken as the first energy at which ε₁ rises through zero with an ε₂ under 2, or under 5 if that zero is sharp. The strongest peak of energy loss can lie far higher. Over 8 eV ε₁ often grazes zero, so the plasmon can be many eV wide, and another zero could have counted. Its energy hasn't been tested against measurement.", "The remaining notes are on the crystal's structure and ground state.", "r²SCAN can give a metal moments that are too large, or that the real one lacks, and can choose the wrong order."], "caution": "The crystal's structure or ground state is in some doubt; see the notes after the results.", "structure": {"cell": {"a": 2.839, "c": 9.987}, "sites": [["Ti", "1a", 0, 0, 0], ["Cu", "2g", 0, 0, 0.3451], ["Zn", "1d", 0.5, 0.5, 0.5], ["Zn", "2h", 0.5, 0.5, 0.1913]], "relaxed_in": "r²SCAN", "starting_structure": "a calculated one from the Alexandria database"}, "values": {"unscreened_plasma_energy_of_free_electrons_eV": 5.5, "least_unscreened_plasma_energy_over_polarisations_eV": 3.86, "polarisation_of_plasmon_and_onset": "across c", "lowest_plasmon_eV": 14.34, "interband_onset_eV": null, "reflectance_percent": {"450 nm": 45, "550 nm": 51, "633 nm": 58, "650 nm": 59}, "permittivity_at_633_nm": {"ε1": -5.8, "ε2": 14}, "dip_in_reflectance": {"wavelength_nm": 440, "reflectance_percent": 45}, "interband_ε2": {"0.5 eV": 105, "0.75 eV": 50, "1 eV": 33, "1.25 eV": 22, "1.5 eV": 16, "2 eV": 13, "3 eV": 14, "5 eV": 7.4}, "plasmonic_quality_−ε1/ε2_at_633_nm": 0.42, "colour_CIELAB": {"L*": 77, "a*": 3, "b*": 6, "C*": 7}, "sunlight_absorbed_by_an_opaque_piece_percent": 34, "daylight_through_a_10_nm_film_percent": 32, "width_of_hyperbolic_range_eV": 0.0, "absorption_of_a_small_sphere_in_water_um2_per_um3": {"400 to 700 nm": 19, "700 to 1350 nm": 4.9}, "mean_interband_ε2_from_800_to_2500_nm": 39}, "ground_state": {"method": "r²SCAN", "program": "dft", "energy_above_hull_meV_per_atom": 22, "magnetic_order": "antiferromagnetic", "kind_of_order_is_decided_in_this_method": false}, "notes_on_the_results": {"notes": ["The free electrons' plasma energy is 5.50 eV (6.2 across c and 3.9 along c). The plasmon is given for light polarised across c, where the crystal conducts best. That polarisation's ε₁ first rises through zero at 2.81 eV, but with an ε₂ of 12 that is too damped to count as a plasmon. The lowest zero that is sharp, or has little loss, is the plasmon at 14.34 eV.", "Up to 8 eV, the mean ε₂ of the transitions between bands has a local peak of 15 at 3.2 eV. For light polarised across c, the ε₂ of the transitions between bands is already over 1 at 0.3 eV, the lowest energy that is looked at, so no onset is given. A clear window, in which it stays under 1 just above the plasmon, is looked for only where the plasmon lies under 5 eV.", "The absorption of a small sphere of it in water has no strong, clear peak between 0.5 and 5 eV, but rises to 71 μm² per μm³ by 5 eV. The sphere's plasmon needs ε₁ near −3.5 and a small ε₂.", "From 2.64 eV to 2.81 eV, ε₁ is negative for one polarisation and positive for another, and that is the widest of several such stretches. But to count as hyperbolic it has to be larger in size than ε₂ in both, and no such range is 0.05 eV wide. Within that stretch it comes nearest at 2.70 eV, where ε is −0.88 + 12i across c and 0.82 + 12i along c.", "The remaining notes are on the crystal's structure and ground state.", "The magnetic order is undecided, since the lowest states are too close to rank with confidence."]}, "run_times": {"this_property": ["r²SCAN single point with independent-particle optics (12 atoms, 576 k-points, 288-point k-mesh for the optics, 150 bands, k·p interpolation between the k-points, spin-polarised): 51 s on 16 vCPUs (AMD EPYC)."]}}